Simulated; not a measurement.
{"formula": "PbMn(PO4)2", "space_group": "C2/m", "property": "band gap", "method": {"name": "HSE06, without phonons or spin–orbit coupling, but for the values that name the coupling", "program": "dft", "known_error": "In our tests on 44 magnetic insulators of 3d metals, HSE06 missed the measured gap, mostly an edge of absorption, by 0.7 eV on average, and was usually too wide."}, "notes": ["Whether the gap is direct is judged in the zone of the magnetic cell, which is twice as large as the crystal's primitive cell and folds its bands.", "Excitations within a partly filled d shell can absorb light far below this gap.", "That is with the moments along c, and is only an estimate, since a magnet's band edges may be other states in the two methods.", "The remaining notes are on the crystal's structure and ground state.", "r²SCAN+U can choose the wrong magnetic order, or give one to a crystal that really has none."], "structure": {"cell": {"a": 7.904, "b": 5.127, "c": 7.376, "beta": 93.91}, "sites": [["Pb", "2a", 0, 0, 0], ["Mn", "2c", 0, 0, 0.5], ["P", "4i", 0.3672, 0, 0.7048], ["O", "4i", 0.2324, 0, 0.547], ["O", "4i", 0.309, 0, 0.8957], ["O", "8j", 0.0186, 0.2541, 0.3143]], "relaxed_in": "r²SCAN+U (U = 1.7 eV on Mn)", "starting_structure": "a calculated one, made by putting other elements into a structure from the Materials Project or the Crystallography Open Database and relaxing it with the learned potential PET-OMat"}, "values": {"band_gap_eV": 3.22, "gap_type": "direct", "least_direct_gap_eV": 3.22, "band_gap_with_spin_orbit_eV": 3.21, "sizes_of_the_largest_moments_within_atomic_spheres_μB": {"Mn": 2.56}}, "ground_state": {"method": "r²SCAN+U", "program": "dft", "energy_above_hull_meV_per_atom": 0, "band_gap_eV": 2.1, "band_gap_with_spin_orbit_eV": 2.09, "magnetic_order": "antiferromagnetic"}, "notes_on_the_results": {"notes": ["The gap with spin–orbit coupling is HSE06's, less the 0.01 eV that the coupling takes from the gap in r²SCAN+U on this structure."]}, "run_times": {"this_property": ["HSE06 single point with band energies (24 atoms, 45 k-points, bands at 9 k-points, spin-polarised): 2.0 min on 16 vCPUs (Intel Xeon)."]}}